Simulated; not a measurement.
{"formula": "NaLiRuO3", "space_group": "C2/m", "property": "refractive index and optical absorption", "method": {"name": "r²SCAN by independent particles, moved to HSE06's gap, without excitons, local fields, phonons or spin–orbit coupling", "program": "dft", "known_error": "We have no test on magnets, and in our tests on 54 other crystals with direct gaps over 1.2 eV, it missed the refractive index measured below the gap by 3% on average."}, "notes": ["The onsets share the error of HSE06's gap. In our one test on a magnet of a 4d or 5d metal HSE06's gap was about 2 eV wider than the measured one, and in 44 magnetic insulators of 3d metals it missed by 0.7 eV on average.", "The remaining notes are on the crystal's structure and ground state.", "r²SCAN can choose the wrong magnetic order, or give one to a crystal that really has none."], "caution": "Some of these results are doubtful; see the notes after them.", "values": {"refractive_index_at_long_wavelengths": 2.37, "electronic_permittivity": 5.64, "refractive_index_at_589_nm": 3.11, "refractive_index_at_589_nm_by_polarisation": {"nearly perpendicular to the ab plane": 2.17, "along b": 2.86, "at 9° from a": 4.02}, "birefringence_at_long_wavelengths": 0.634, "birefringence_at_589_nm": 1.848, "abbe_number": null, "onset_of_direct_absorption_at_1_per_μm_eV": 2.23, "onset_above_band_gap_eV": 0.06, "onset_of_direct_absorption_at_10_per_μm_eV": 2.23, "direct_absorption_at_589_nm_per_μm": 0, "efficiency_of_an_ideal_solar_cell_0.5_μm_thick_by_direct_absorption_percent": 17.4}, "structure": {"cell": {"a": 5.217, "b": 9.211, "c": 5.326, "beta": 107.59}, "sites": [["Na", "4g", 0, 0.3419, 0], ["Li", "2a", 0, 0, 0], ["Li", "2d", 0, 0.5, 0.5], ["Ru", "4h", 0, 0.1651, 0.5], ["O", "4i", 0.2027, 0, 0.7221], ["O", "8j", 0.2487, 0.329, 0.7081]], "relaxed_in": "r²SCAN", "starting_structure": "a calculated one, made by putting other elements into a structure from the Materials Project or the Crystallography Open Database and relaxing it with the learned potential PET-OMat"}, "ground_state": {"method": "r²SCAN", "program": "dft", "energy_above_hull_meV_per_atom": 6, "magnetic_order": "antiferromagnetic"}, "notes_on_the_results": {"notes": ["Every transition is moved up by 1.46 eV, which makes the least direct gap 2.23 eV, as in HSE06. The band gap in HSE06 is 2.17 eV, and without phonons nothing is absorbed between the two.", "The transition across r²SCAN's least direct gap is weak: its Kane energy 2|p|²/m is 0.07 eV, as a mean over polarisations. No transition at that point up to 3.0 eV higher has a mean Kane energy of 1 eV. But absorption is strong just above that gap, so the transition across the least direct gap doesn't describe the edge.", "The polarisations' onsets lie close together: their spread, from where one reaches 1 per μm to where all do, is 0.02 eV.", "Up to 9 eV, the mean ε₂, smoothed by 0.1 eV, has peaks of 7.4 at 2.3 eV, 1.7 at 3.4 eV, 5.1 at 5.1 eV and 8.3 at 7.9 eV.", "The mean index doesn't rise from 656 nm to 486, where it is 2.76 and 2.71, so it has no Abbe number.", "Sunlight (AM1.5G) offers 11.1 mA/cm² above the band gap of 2.17 eV, of which a film 500 nm thick on a mirror, with no reflection at its front, absorbs 10.1 by direct transitions. With only the radiative loss of a perfect absorber with that gap, a film's efficiency would be 17.4%. That is as uncertain as the absorption near the edge.", "The shift exceeds the gap that it corrects, so the strength of the absorption near the edge is uncertain. Where that absorption is strong, the index is uncertain too, even at long wavelengths. In a magnet one shift for all transitions is crude, and those within an ion's own shell, which colour many such crystals, are missing.", "The remaining notes are on the crystal's structure and ground state.", "Without a U, the gap in r²SCAN of a compound with moments on an open d shell can be several times too narrow.", "The ground state leaves out spin–orbit coupling, which is strong on Ru, and can change or remove the moments, and with them the order and any gap."]}, "run_times": {"this_property": ["HSE06 single point with band energies (24 atoms, 32 k-points, bands at 3 k-points, spin-polarised): 30 s on 16 vCPUs (AMD EPYC).", "r²SCAN single point with independent-particle optics (24 atoms, 144 k-points, 72-point k-mesh for the optics, 172 bands, k·p interpolation between the k-points, spin-polarised): 51 s on 16 vCPUs (Intel Xeon).", "r²SCAN single point with independent-particle optics (24 atoms, 144 k-points, 1 k-point for the optics, 50 empty bands, spin-polarised): 56 s on 16 vCPUs (Intel Xeon).", "Together these used 37 vCPU-minutes."]}}